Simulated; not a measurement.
{"formula": "Mn3Co20B6", "space_group": "Fm-3m", "property": "surface energy and work function", "of": {"face": "(1 0 0)", "termination": "half a plane of Mn, with B at 0.21 Å beneath it as cut"}, "method": {"name": "r²SCAN on a slab", "program": "dft", "known_error": "In our r²SCAN tests on four faces of Fe and Ni, work functions were 0.25 to 1.0 eV too low, and Fe's mean surface energy matched measurement; other magnets' are untested."}, "notes": ["The slab was started in the crystal's magnetic order, and no other was tried at the face.", "The surface stress is rough: in our test on one face of a metal, it went from 0.8 to 1.9 N/m with the mesh and the thickness.", "The moments are sizes, for each element's outermost atoms, however deep those lie. Each is within a sphere whose radius is about 0.4 of its atom's shortest bond, so a change in that bond at the face changes the value by that alone.", "The cut leaves half of one plane on each side, and a face that ends in a whole plane can have very different values.", "The cut breaks 36.7 Co–Co (2.27 to 2.58 Å), 29.4 Mn–Co (2.41 to 2.85 Å), 14.7 Co–B (2.07 Å) and 3.7 Mn–B (2.82 Å) bonds per nm², for the two new faces together.", "The slab is bare and stoichiometric. A learned potential (PET-OMat) chose its cut and starting positions, from which r²SCAN relaxed it. A reconstruction may have been missed, and no other thickness was tried.", "The remaining notes are on the crystal's structure and ground state.", "r²SCAN puts the magnetic metals Cr, Fe and Co too low in energy beside many of their compounds, so one that has been made can seem unstable, most of all where that element is among its competing phases.", "r²SCAN can give a metal moments that are too large, or that the real one lacks, and can choose the wrong order."], "values": {"surface_energy_J_per_m2": 2.63, "work_function_eV": 4.21, "tensile_surface_stress_averaged_over_directions_N_per_m": 1.4, "outer_atoms_move_out_from_slab_middle_A": {"Mn": -0.14}, "moment_within_spheres_of_topmost_atoms_μB": {"Mn": 3.87, "Co": 1.93}, "their_moment_within_spheres_in_the_crystal_μB": {"Mn": 3.45, "Co": 1.63}}, "structure": {"cell": {"a": 10.435}, "sites": [["Mn", "4a", 0, 0, 0], ["Mn", "8c", 0.25, 0.25, 0.25], ["Co", "32f", 0.3833, 0.3833, 0.3833], ["Co", "48h", 0, 0.173, 0.173], ["B", "24e", 0.2702, 0, 0]], "relaxed_in": "r²SCAN", "starting_structure": "a calculated one from the Materials Project", "slab": {"atoms": 58, "thickness_A": 10.4, "surface_cell": {"a": 7.38, "b": 7.38, "gamma": 90.0}}}, "ground_state": {"method": "r²SCAN", "program": "dft", "energy_above_hull_meV_per_atom": 44, "magnetic_order": "ferromagnetic"}, "notes_on_the_results": {"notes": ["Another cut of this face gives 2.62 J/m², as the mean of its two sides."]}, "run_times": {"this_property": ["The learned potential PET-OMat, first guess at the structure, which DFT may not use (29 atoms): 9 s on 4 vCPUs (AMD EPYC).", "The learned potential PET-OMat, screening and relaxations of candidate slabs, 3 runs (at most 96 atoms): from 40 s (1 face) to 59 s (3 faces) on 16 vCPUs, summing to 2.4 min.", "r²SCAN relaxation in a fixed cell, 2 runs (spin-polarised, cell with vacuum): 7 s (58 atoms, 25 k-points, 5 steps) and 13 s (87 atoms, 20 k-points, 6 steps) on one H100 GPU.", "r²SCAN single point, 3 runs (spin-polarised): from 7 s (58 atoms, 64 k-points, cell with vacuum) to 14 s (87 atoms, 48 k-points, cell with vacuum) on one H100 GPU, summing to 29 s.", "r²SCAN single point (29 atoms, 704 k-points, spin-polarised): 1.7 min on 16 vCPUs (AMD EPYC).", "r²SCAN relaxation in a fixed cell, 3 runs (58 atoms, 25 k-points, spin-polarised, cell with vacuum): from 89 s (5 steps) to 2.3 min (7 steps) on 16 vCPUs (AMD EPYC), summing to 5.4 min.", "r²SCAN single point, 4 runs (spin-polarised): from 1.9 min (58 atoms, 64 k-points, cell with vacuum) to 3.2 min (29 atoms, 832 k-points) on 16 vCPUs (AMD EPYC), summing to 11 min.", "Together these used 5.6 vCPU-hours and 49 s of an H100.", "These runs were for 5 cuts of its faces together."]}}